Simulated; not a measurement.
{"formula": "CsHg2AlS4", "space_group": "I222", "property": "relaxed structure and formation energy", "method": {"name": "r²SCAN+rVV10", "program": "dft"}, "notes": ["A learned potential took the relaxation's first steps, and DFT finished it. No distortion of lower symmetry was looked for, except any that an order of spins or orbitals brings, so the crystal may be unstable against one.", "The values with spin–orbit coupling rest on a further run, with no atom moved. All the others leave it out.", "The hull is built from a list of measured and predicted phases of these elements, in the same method. Most of those were relaxed by a learned potential and then loosely by DFT, which in a few left the potential's cell as it was.", "Our list of phases has no other structure of this formula, so none was compared.", "The gap in r²SCAN+rVV10 is typically 20 to 30% too narrow, by our tests."], "values": {"formation_energy_eV_per_atom": -0.868, "energy_above_hull_meV_per_atom": 33, "cohesive_energy_eV_per_atom": 3.16, "band_gap_eV": 2.05, "gap_is_direct": false, "least_direct_gap_eV": 2.07, "density_g_per_cm3": 5.13, "volume_Å3_per_atom": 27.91, "magnetic_order": "none", "formation_energy_with_spin_orbit_eV_per_atom": -0.874, "band_gap_with_spin_orbit_eV": 2.05, "least_direct_gap_with_spin_orbit_eV": 2.07, "dimensions_of_bonding": 3, "is_polar": false, "nearest_neighbours_Å": {"Al–S": 2.27, "Hg–S": 2.36, "Cs–S": 3.5}, "neighbours": {"Cs": "8 S (4 at 3.50 and 4 at 3.61 Å)", "Hg": "2 S at 2.36 Å (169° apart) [2 more S at 3.29 Å]", "Al": "4 S at 2.27 Å [AlS₄ tetrahedron]", "S": "1 Al at 2.27 Å, 1 Hg at 2.36 Å (Al–S–Hg 100°) and 2 Cs at 3.50 and 3.61 Å"}, "shortest_distances_of_other_pairs_Å": {"Hg–Hg": 3.1, "Hg–Al": 3.55}, "lowest_mixture_of_other_formulas": [{"formula": "HgS", "space_group": "P3_221", "share_of_atoms": 0.5, "formation_energy_eV_per_atom": -0.242, "structure_is_from": "the Materials Project"}, {"formula": "CsAlS2", "space_group": "C2/c", "share_of_atoms": 0.5, "formation_energy_eV_per_atom": -1.562, "structure_is_by_analogy": true}], "energy_above_that_mixture_meV_per_atom": 33}, "structure": {"cell": {"a": 6.38, "b": 7.925, "c": 8.831}, "sites": [["Cs", "2a", 0, 0, 0], ["Hg", "4j", 0, 0.5, 0.1758], ["Al", "2c", 0, 0, 0.5], ["S", "8k", 0.1981, 0.1702, 0.3507]], "relaxed_in": "r²SCAN+rVV10", "before_relaxation": {"source": "a calculated one from the Alexandria database", "space_group": "I222", "cell": {"a": 6.414, "b": 8.225, "c": 9.263}, "sites": [["Cs", "2a", 0, 0, 0], ["Hg", "4j", 0, 0.5, 0.1703], ["Al", "2c", 0, 0, 0.5], ["S", "8k", 0.1967, 0.165, 0.3545]]}}, "notes_on_the_results": {"notes": ["The formation energy is relative to bcc Cs, solid Hg, fcc Al and orthorhombic S₈.", "No moments survive from a start with parallel spins.", "The band gap is indirect, from the zone-boundary point k = (0, 0, 1) to Γ. The least direct gap lies at Γ. Here k is in the reciprocal axes of the conventional cell."], "on_the_method": {"known_error": "On compounds with a large volume per atom in our tests, it missed measured formation enthalpies by 0.06 eV per atom and volumes by 1.7% on average. Its competing phases and elements may have used any of our builds. Put on one zero, their energies agreed within 0.13 meV per atom in nine of ten, but about one magnetic run in fifty ended in another state."}}, "run_times": {"relaxation_and_ground_state": ["The learned potential PET-MAD, first guess at the structure, which DFT may not use (8 atoms): 13 s on 4 vCPUs (AMD EPYC).", "r²SCAN+rVV10 single point, 3 runs (8 atoms): from 9 s (3×3×3 k-mesh) to 18 s (192 k-points) on 4 vCPUs (Intel Xeon), summing to 44 s.", "r²SCAN+rVV10 relaxation (8 atoms, 45 k-points, 6 steps): 20 s on 4 vCPUs (Intel Xeon).", "r²SCAN+rVV10 single point with band energies, 2 runs (8 atoms, 45 k-points): 12 s (bands at 8 k-points) and 20 s (bands at 51 k-points) on 4 vCPUs (Intel Xeon).", "r²SCAN+rVV10+SOC single point with band energies (8 atoms, 3×3×3 k-mesh, bands at 9 k-points): 7 s on 16 vCPUs (Intel Xeon).", "Together these used 9.1 vCPU-minutes."]}}